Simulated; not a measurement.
{"formula": "Sr5AuZn2", "space_group": "I4/mcm", "property": "Mössbauer parameters", "of": {"nucleus": "197Au"}, "method": {"name": "r²SCAN", "program": "dft", "known_error": "Those of linear gold(I) were 11 to 38% too small, and those of square-planar gold(III) up to 1.9 mm/s off, most of all where the measured one is near zero."}, "notes": ["Spin–orbit coupling is left out, which can move the gradients at and beside Au. In our tests it moved some heavy elements' by next to nothing, and Bi's in Bi₂Se₃ by over half.", "The line was fitted to shifts from −1.47 to +2.45 mm/s, so one outside that range may be further off."], "structure": {"cell": {"a": 7.955, "c": 17.478}, "sites": [["Sr", "4c", 0, 0, 0], ["Sr", "16l", 0.1791, 0.6791, 0.1501], ["Au", "4a", 0, 0, 0.25], ["Zn", "8h", 0.3919, 0.8919, 0]], "relaxed_in": "r²SCAN", "starting_structure": "a calculated one from the Alexandria database"}, "values": {"sites": {"Au": {"isomer_shift_mm_per_s": null, "quadrupole_splitting_mm_per_s": -1.56, "Vzz_1e21_V_per_m2": -14.7, "asymmetry": 0, "Vzz_axis": "along c"}}}, "ground_state": {"method": "r²SCAN", "program": "dft", "energy_above_hull_meV_per_atom": 28, "magnetic_order": "none"}, "notes_on_the_results": {"notes": ["The parameters are for atoms at rest. Velocities are for the γ ray of 77.3 keV. The splitting has the sign of eQVzz, for the ground level's tabulated quadrupole moment Q of +547 mb (Stone, IAEA, INDC(NDS)-0833, 2021).", "At Au the isomer shift comes out as +6.01 mm/s.", "By Löwdin's projections in the DFT code, Au's d orbitals hold 9.69 electrons, and dxy + dx²−y² − (dxz + dyz)/2 − dz² is 0.00, with z along the axis of Vzz. These counts move charge from anions to cations, so they compare only between sites with like neighbours, and to about 0.03 electron. A positive imbalance makes Vzz more positive, but uneven p orbitals, which aren't counted, often outweigh it.", "The isomer shift is against a source in Pt, from the density at the nucleus by a straight line that is fitted to the measured shifts of 12 sites. It misses those by nearly a fifth of their range, so the shift isn't given as a value."]}, "run_times": {"this_property": ["r²SCAN single point with electric field gradients (16 atoms, 392 k-points): 2.3 min on 4 vCPUs (Intel Xeon).", "r²SCAN single point with electric field gradients on a coarser k-mesh as a check (16 atoms, 200 k-points): 75 s on 4 vCPUs (Intel Xeon).", "r²SCAN single point (16 atoms, 200 k-points): 19 s on 16 vCPUs (AMD EPYC).", "Together these used 19 vCPU-minutes."]}}